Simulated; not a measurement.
{"formula": "Sr3(PO4)2", "space_group": "Cmce", "property": "effective masses", "method": {"name": "r²SCAN without spin–orbit coupling or phonons, as the bare bands' conductivity masses, averaged over each edge's carriers at 300 K", "program": "The DFT code and BoltzTraP2 26.3.1", "known_error": "We have no test on bands as narrow as its holes', whose masses depend strongly on the functional, and whose real carriers often hop as small polarons, while in our tests the electrons' masses of 12 semiconductors were 8% off HSE06's."}, "notes": ["A carrier's mass is the harmonic mean over directions.", "The distance to the next band is the least at one k-point, among the states within 0.1 eV of the edge.", "A density-of-states mass gives the effective density of states at 300 K, and can lie under the conductivity mass where a band isn't parabolic.", "Values are capped at 50 mₑ. A heavier mass is only rough, and the interpolation's noise can make it far too light.", "The remaining notes are on the crystal's structure and ground state.", "The gap in r²SCAN is typically 20 to 30% too narrow, by our tests."], "structure": {"cell": {"a": 16.487, "b": 11.308, "c": 8.294}, "sites": [["Sr", "8d", 0.1083, 0, 0], ["Sr", "16g", 0.1372, 0.168, 0.4524], ["P", "8e", 0.25, 0.4219, 0.25], ["P", "8f", 0, 0.2083, 0.7017], ["O", "8f", 0, 0.122, 0.5597], ["O", "8f", 0, 0.1396, 0.8644], ["O", "16g", 0.077, 0.2125, 0.1885], ["O", "16g", 0.1748, 0.0036, 0.7082], ["O", "16g", 0.2259, 0.1518, 0.8994]], "relaxed_in": "r²SCAN", "starting_structure": "a calculated one from the Open Quantum Materials Database"}, "values": {"electron_mass_mₑ": 0.51, "electron_masses_by_direction_mₑ": {"along a": 0.49, "along c": 0.52, "along b": 0.52}, "electron_density_of_states_mass_mₑ": 0.5, "effective_density_of_conduction_states_at_300_K_per_cm3": 9e+18, "conduction_bottom_at": "Γ", "distance_to_the_next_conduction_band_eV": 0.57, "hole_mass_mₑ": 21, "hole_masses_by_direction_mₑ": {"along c": 9.5, "along b": 26, "along a": "over 50"}, "hole_density_of_states_mass_mₑ": 15, "effective_density_of_valence_states_at_300_K_per_cm3": 1.4e+21, "valence_top_at": "Γ", "distance_to_the_next_valence_band_eV": 0.0}, "ground_state": {"method": "r²SCAN", "program": "dft", "energy_above_hull_meV_per_atom": 55, "magnetic_order": "none"}, "notes_on_the_results": {"notes": ["Holes, whose edge lies at Γ: 9.48 mₑ along c, 25.7 along b and 650 along a, with a harmonic mean of 20.6. Their density-of-states mass, with all bands and valleys, is 14.5 mₑ. At the edge's own wavevector, the next band lies 0.04 eV lower. Among the states within 0.1 eV of the edge, that vertical distance falls to zero.", "The remaining notes are on the crystal's structure and ground state.", "The crystal lies 55 meV per atom above another structure of this formula, a measured one (COD 1529463) in space group R-3m."]}, "run_times": {"this_property": ["r²SCAN single point with band energies, 5 runs (52 atoms, 16 k-points): from 11 s (bands at 18 k-points) to 4.5 min (bands at 320 k-points) on 16 vCPUs, summing to 10 min.", "BoltzTraP2, band interpolation and Boltzmann transport (52 atoms, 11 bands, 179 irreducible k-points): 3 s on 4 vCPUs (Intel Xeon).", "Together these used 2.7 vCPU-hours."]}}